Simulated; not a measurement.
{"formula": "BAs", "space_group": "F-43m", "property": "a dopant's or impurity's charge states, levels and formation energy", "of": {"defect": "Ni on B's site"}, "series": ["Guests on B's site in BAs (F-43m)", "Ni on B's site in different crystals"], "results": {"r²SCAN": {"method": {"name": "r²SCAN supercell at one k-point, searched from several starting structures in PBEsol, with more supplied afterwards, corrected for its size, and set against HSE06's band edges, with the energies of the states that are stable or nearly so from a larger supercell of 128 atoms at four k-points", "program": "VASP 6.6.1 for the supercells and the alignment of the band edges, and our DFT code for the host's permittivities, gap in HSE06 and competing phases, with our own scripts for the search, the relaxations and the size correction", "known_error": "As it's run here, against 45 measured levels of 3d metals on a site (19 in Si or Ge), this method was 0.21 eV off on average, or 17% of the gap (101% at worst), and mostly too high, where guessing mid-gap is 24% off. Any that it didn't find in the gap (8) count as at its edge. That missed our pass mark, since it often mistook the change from one guest to another. As it's run here, 30 levels of 3d metals were 0.19 eV from measured ones on average, or 22% of their mean depth, and mostly too high. Any that it didn't find in the gap (1) count as at its edge. The tests of the method as it's run here weren't blind: the calculation, and our rules for which values count, were refined after results on those cases had been seen, though nothing was fitted to them. With earlier builds and no larger supercell, a blind test passed our mark on 28 levels of Ti to Cu, nearly all in tetrahedral semiconductors, whose depths were 0.18 eV from measured ones on average (21% of the mean depth), though both in gaps of over 3.5 eV were 0.8 eV too high. Formation energies were checked only for 8 interstitial 3d metals in Si, and were 0.43 eV (16%) from measured ones on average, and mostly too low.", "formation_energies": "They are VASP's, all lowered by 0.01 eV, which is our DFT code's difference from it on single points at a charge of −1, each with its own elements. That is because VASP's PAW files here are lighter."}, "values": {"host_band_gap_in_HSE06_eV": 1.83, "stable_charges": [1, 0, -1, -2], "transition_levels": [{"charges": "+1/0", "above_valence_band_eV": 0.34, "below_conduction_band_eV": 1.49}, {"charges": "0/-1", "above_valence_band_eV": 0.88, "below_conduction_band_eV": 0.95}, {"charges": "-1/-2", "above_valence_band_eV": 1.77, "below_conduction_band_eV": 0.06}], "formation_energy_with_fermi_level_at_valence_band_top_eV": {"+1": 2.22, "0": 2.56, "-1": 3.44, "-2": 5.21}, "formation_energy_with_fermi_level_in_mid_gap_eV": 2.53, "growth_for_these_energies": {"favours_the_defect": "most", "chemical_potentials_from_elements_at_0_K_eV": {"Ni": -0.82, "B": -0.24}, "in_equilibrium_with": ["the phases into which the crystal would decompose, in its place", "elemental As", "solid B₆As from the Materials Project", "solid NiAs₂ from the Materials Project"]}, "unpaired_electrons": {"+1": 0, "0": 1, "-1": null, "-2": 1}, "capture_of_a_carrier": {"check_of_the_relaxation_energy": {"method": "r²SCAN in VASP, on its own structures, corrected for each cell's size", "in_the_first_supercell_at_one_k_point_eV": 0.11, "in_128_atoms_with_four_k_points_eV": 0.06, "note": "With those four the defect's level is a partly filled band, which can hide a real Jahn–Teller distortion, so that cell's value may itself be too low."}, "charge_before": 0, "captures": "electron", "zero_phonon_line_eV": 0.95, "relaxation_energy_eV": 0.11, "mean_phonon_energy_meV": 69, "huang_rhys_factor": 1.6, "classical_barrier_to_nonradiative_capture_eV": 1.6, "emission_peak_if_radiative_eV": 0.84, "emission_width_at_300_K_eV": 0.22}}, "bader_charges": {"method": "Bader's partition of r²SCAN's density in our DFT code, on VASP's structures and spins, in units of e. They are usually much smaller than formal charges.", "by_the_cell's_charge": {"+1": {"guest": 0.05, "atom_that_it_replaces": 0.21, "nearest_neighbours": [{"element": "As", "count": 4, "mean_charge": -0.18, "in_the_perfect_crystal": -0.21}]}, "0": {"guest": 0.03, "atom_that_it_replaces": 0.21, "nearest_neighbours": [{"element": "As", "count": 4, "mean_charge": -0.19, "in_the_perfect_crystal": -0.21}]}, "−1": {"guest": 0.05, "atom_that_it_replaces": 0.21, "nearest_neighbours": [{"element": "As", "count": 4, "mean_charge": -0.21, "in_the_perfect_crystal": -0.21}]}, "−2": {"guest": -0.11, "atom_that_it_replaces": 0.21, "nearest_neighbours": [{"element": "As", "count": 4, "mean_charge": -0.18, "in_the_perfect_crystal": -0.21}]}}}, "second_code": {"method": "Our DFT code repeated the stable states in r²SCAN as single points on VASP's structures and spins, with its own PAW files and its own energies of the elements. It then searched each for a lower electronic state, with the spin free and the atoms held. The structures, the band edges, any change in a larger supercell and any hydrogen-like estimate are taken from the first calculation, so those aren't checked.", "levels_above_valence_band": {"(+1/0)": {"VASP_eV": 0.34, "dft_eV": 0.34, "difference_as_percent_of_the_gap": -0.3}, "(0/−1)": {"VASP_eV": 0.88, "dft_eV": 0.86, "difference_as_percent_of_the_gap": -0.7}, "(−1/−2)": {"VASP_eV": 1.77, "dft_eV": 1.78, "difference_as_percent_of_the_gap": 0.2}}, "formation_energy_from_the_elements_in_mid_gap": {"VASP_eV": 1.96, "dft_eV": 1.95, "difference_as_percent": -0.8}, "search_by_charge": {"+1": "It found no state more than 0.05 eV lower.", "0": "It found no state more than 0.05 eV lower.", "−1": "It found no state more than 0.05 eV lower.", "−2": "It found no state more than 0.05 eV lower."}}, "g0w0": {"method": "Our DFT code ran G₀W₀ from r²SCAN, without spin–orbit coupling, on the host's own cell, with a k-mesh of 5×5×5, and on the defect's closed shells, with the supercell's 54 sites and one k-point. A closed shell's quasiparticle gives the level with the atoms held, and our own code corrects that for the cell's size, taking its charge as a point. VASP's energy of the relaxation that follows is added where an electron leaves, and subtracted where one arrives. A level that takes several electrons at once is the mean of its steps. These levels weren't converged in the cell's size or checked against measurements, and a d or f level can depend strongly on the functional from which G₀W₀ starts.", "host's_gap_eV": 2.01, "levels": {"(+1/0)": {"r²SCAN's_level_as_percent_of_HSE06's_gap": 19, "G₀W₀'s_level_above_its_valence_band_eV": 0.36, "as_percent_of_its_gap": 18, "steps": [{"from_charge": 1, "to_charge": 0, "G₀W₀'s_level_with_the_atoms_held_eV": 0.47, "r²SCAN's_relaxation_energy_eV": 0.15, "change_in_a_larger_supercell_eV": 0.04}]}}}}, "HSE06": {"method": {"name": "HSE06 supercell at one k-point, with the atoms relaxed from where r²SCAN left them after a search in PBEsol, and also from where the other hybrid did, and from the structures that were supplied afterwards, and corrected for its size, with r²SCAN's changes of energy in a larger supercell of 128 atoms at four k-points", "program": "Our DFT code, after the semilocal runs in VASP 6.6.1, with our own scripts for the search, the relaxations and the size correction", "known_error": "As it's run here, against 45 measured levels of 3d metals on a site (19 in Si or Ge), this method was 0.18 eV off on average, or 16% of the gap (101% at worst), where guessing mid-gap is 24% off. Any that it didn't find in the gap (7) count as at its edge. That missed our pass mark, since it often mistook the change from one guest to another. As it's run here, 30 levels of 3d metals were 0.18 eV from measured ones on average, or 21% of their mean depth. Any that it didn't find in the gap (5) count as at its edge. The tests of the method as it's run here weren't blind: the calculation, and our rules for which values count, were refined after results on those cases had been seen, though nothing was fitted to them."}, "values": {"host_band_gap_eV": 1.83, "stable_charges": [0, -1, -2], "transition_levels": [{"charges": "0/-1", "above_valence_band_eV": 0.79, "below_conduction_band_eV": 1.04}, {"charges": "-1/-2", "above_valence_band_eV": 1.75, "below_conduction_band_eV": 0.08}], "capture_of_a_carrier": {"charge_before": 0, "captures": "electron", "zero_phonon_line_eV": 1.04, "mean_phonon_energy_meV": 36}}}, "DD-RSH-CAM": {"method": {"name": "DD-RSH-CAM supercell at one k-point, with the atoms relaxed from where r²SCAN left them after a search in PBEsol, and also from where the other hybrid did, and from the structures that were supplied afterwards, and corrected for its size, with r²SCAN's changes of energy in a larger supercell of 128 atoms at four k-points", "program": "Our DFT code, after the semilocal runs in VASP 6.6.1, with our own scripts for the search, the relaxations and the size correction", "known_error": "As it's run here, against 42 measured levels of 3d metals on a site (19 in Si or Ge), this method was 0.23 eV off on average, or 19% of the gap (89% at worst), where guessing mid-gap is 24% off. Any that it didn't find in the gap (7) count as at its edge. That missed our pass mark, since it often mistook the change from one guest to another. It gave no value for 3 more. As it's run here, 27 levels of 3d metals were 0.44 eV from measured ones on average, or 51% of their mean depth. We count that as a miss. Any that it didn't find in the gap (7) count as at its edge. It gave no value for 3 more, which may be the harder ones. The tests of the method as it's run here weren't blind: the calculation, and our rules for which values count, were refined after results on those cases had been seen, though nothing was fitted to them."}, "values": {"host_band_gap_eV": 1.79, "stable_charges": [0, -1], "transition_levels": [{"charges": "0/-1", "above_valence_band_eV": 0.77, "below_conduction_band_eV": 1.02}], "capture_of_a_carrier": {"charge_before": 0, "captures": "electron", "zero_phonon_line_eV": 1.02, "relaxation_energy_eV": 0.09, "mean_phonon_energy_meV": 73, "huang_rhys_factor": 1.2, "classical_barrier_to_nonradiative_capture_eV": 2.4, "emission_peak_if_radiative_eV": 0.93, "emission_width_at_300_K_eV": 0.2}}}}, "formation_energy_from_the_elements_in_mid_gap": {"about": "The guest comes from its element at 0 K, and any atom that it replaces returns to its own, so no compound limits their chemical potentials. The Fermi level is in the middle of HSE06's gap, and each method has its own lowest charge there. The elements have r²SCAN's structures and magnetic orders in each method, but for weak moments and moves worth under 0.05 eV, and any change that r²SCAN found in a larger supercell is added in each, unless the notes on HSE06 say otherwise. Unless it's noted otherwise, the r²SCAN and rev-vdW-DF2 values are VASP's, shifted by our DFT code's difference from it on single points in r²SCAN. The HSE06 value comes from the same code and supercells as its levels, with no dispersion forces. The rev-vdW-DF2 value comes from single points in VASP on r²SCAN's structures and spins, at each charge within 0.5 eV of the lowest in r²SCAN. HSE06's and rev-vdW-DF2's formation energies haven't been checked against measurements. The charge in mid-gap is −1 in r²SCAN, −1 in HSE06, 0 in rev-vdW-DF2. HSE06's value rests on elemental Ni, and a hybrid is poorly suited to a magnetic metal.", "r²SCAN": {"program": "VASP, shifted towards our DFT code", "charge": -1, "energy_eV": 1.95}, "HSE06": {"program": "our DFT code", "charge": -1, "energy_eV": 1.76, "by_charge_with_fermi_level_at_valence_band_top_eV": {"0": 1.89, "−1": 2.68, "−2": 4.43}}, "rev-vdW-DF2": {"program": "VASP, shifted towards our DFT code", "charge": 0, "energy_eV": 1.98}, "agreement": {"on_the_sign": "they agree", "spread_eV": 0.22, "spread_as_percent_of_the_mean_size": 12}}, "explaining_quantities": {"about": "These are for the first supercell, and the charges that came out stable, except those whose energy is only an estimate. Each functional relaxes from the last one's structure, and stops once it's predicted to gain under 8 meV more (16 in r²SCAN, after its first step), so distances may be a few hundredths of an Å off its own minimum, or still the last one's. One k-point can split bonds that should be equal, by as much as 6% for a soft centre in a narrow gap, and so a splitting of that size doesn't show a real distortion. A guest's move off its site may be false too. Orbitals are Kohn–Sham ones at the supercell's one k-point, which misses the band edges, and count from that functional's own valence-band top with no correction for the cell's charge, so they aren't transition levels. The nearest atoms needn't all be bonded.", "host_band_edges_on_r²SCAN's_structure_with_the_mean_potentials_aligned": {"r²SCAN": {"valence_band_top_eV": 0.0, "conduction_band_bottom_eV": 1.37}, "HSE06": {"valence_band_top_eV": -0.3, "conduction_band_bottom_eV": 1.52}}, "host_static_permittivity_in_r²SCAN_principal_values": [9.4, 9.4, 9.4], "r²SCAN": {"moments_and_shares": "within VASP's atomic spheres", "nearest_atoms_of_the_replaced_atom_Å": {"As": [2.07, 2.07, 2.08, 2.08]}, "by_charge": {"+1": {"no_atom_moved_in_this_functional": true, "nearest_atoms_Å": {"As": [2.16, 2.16, 2.25, 2.26]}, "guest_off_its_site_Å": 0.21, "largest_move_of_a_host_atom_Å": 0.24, "the_cell's_moment_μB": 0, "highest_filled_orbital": {"eV": -0.56, "percent_on_the_guest": 32}, "lowest_empty_orbital": {"eV": 0.33, "percent_on_the_guest": 41}}, "0": {"no_atom_moved_in_this_functional": true, "nearest_atoms_Å": {"As": [2.16, 2.16, 2.22, 2.22]}, "guest_off_its_site_Å": 0.15, "largest_move_of_a_host_atom_Å": 0.19, "the_cell's_moment_μB": 1, "moment_on_the_guest_μB": 0.52, "highest_filled_orbital": {"eV": 0.06, "percent_on_the_guest": 35}, "lowest_empty_orbital": {"eV": 0.68, "percent_on_the_guest": 29}}, "-1": {"is_settled": false, "no_atom_moved_in_this_functional": true, "nearest_atoms_Å": {"As": [2.16, 2.16, 2.2, 2.2]}, "guest_off_its_site_Å": 0.13, "largest_move_of_a_host_atom_Å": 0.17, "the_cell's_moment_μB": 2, "moment_on_the_guest_μB": 0.87, "highest_filled_orbital": {"eV": 0.55, "percent_on_the_guest": 27}, "lowest_empty_orbital": {"eV": 0.97, "percent_on_the_guest": 56}}, "-2": {"no_atom_moved_in_this_functional": true, "nearest_atoms_Å": {"As": [2.14, 2.14, 2.16, 2.17]}, "guest_off_its_site_Å": 0.09, "largest_move_of_a_host_atom_Å": 0.12, "the_cell's_moment_μB": 1, "moment_on_the_guest_μB": 0.49, "highest_filled_orbital": {"eV": 0.97, "percent_on_the_guest": 60}, "lowest_empty_orbital": {"eV": 1.71, "percent_on_the_guest": 57}}}}, "HSE06": {"moments_and_shares": "Hirshfeld's and Voronoi's, in our DFT code", "nearest_atoms_of_the_replaced_atom_Å": {"As": [2.07, 2.07, 2.08, 2.08]}, "by_charge": {"0": {"nearest_atoms_Å": {"As": [2.22, 2.22, 2.23, 2.23]}, "guest_off_its_site_Å": 0.08, "largest_move_of_a_host_atom_Å": 0.2, "the_cell's_moment_μB": 3, "moment_on_the_guest_μB": 1.35, "highest_filled_orbital": {"eV": 0.14, "percent_on_the_guest": 12}, "lowest_empty_orbital": {"eV": 1.13, "percent_on_the_guest": 38}}, "-1": {"nearest_atoms_Å": {"As": [2.18, 2.18, 2.22, 2.22]}, "guest_off_its_site_Å": 0.15, "largest_move_of_a_host_atom_Å": 0.2, "the_cell's_moment_μB": 2, "moment_on_the_guest_μB": 1.14, "highest_filled_orbital": {"eV": 0.33, "percent_on_the_guest": 14}, "lowest_empty_orbital": {"eV": 1.88, "percent_on_the_guest": 49}}, "-2": {"nearest_atoms_Å": {"As": [2.18, 2.18, 2.19, 2.19]}, "guest_off_its_site_Å": 0.1, "largest_move_of_a_host_atom_Å": 0.16, "the_cell's_moment_μB": 1, "moment_on_the_guest_μB": 0.72, "highest_filled_orbital": {"eV": 0.72, "percent_on_the_guest": 37}, "lowest_empty_orbital": {"eV": 2.52, "percent_on_the_guest": 1}}}}, "DD-RSH-CAM": {"moments_and_shares": "Hirshfeld's and Voronoi's, in our DFT code", "nearest_atoms_of_the_replaced_atom_Å": {"As": [2.07, 2.07, 2.08, 2.08]}, "by_charge": {"0": {"nearest_atoms_Å": {"As": [2.26, 2.26, 2.26, 2.27]}, "guest_off_its_site_Å": 0.14, "largest_move_of_a_host_atom_Å": 0.3, "the_cell's_moment_μB": 3, "moment_on_the_guest_μB": 1.78, "highest_filled_orbital": {"eV": 0.07, "percent_on_the_guest": 8}, "lowest_empty_orbital": {"eV": 0.95, "percent_on_the_guest": 13}}, "-1": {"nearest_atoms_Å": {"As": [2.23, 2.23, 2.26, 2.26]}, "guest_off_its_site_Å": 0.16, "largest_move_of_a_host_atom_Å": 0.25, "the_cell's_moment_μB": 2, "moment_on_the_guest_μB": 1.65, "highest_filled_orbital": {"eV": 0.21, "percent_on_the_guest": 10}, "lowest_empty_orbital": {"eV": 2.42, "percent_on_the_guest": 3}}}}}, "structure": {"host": {"relaxed_in": "r²SCAN", "relaxed_by": "our DFT code", "cell": {"a": 4.784}, "sites": [["B", "4a", 0, 0, 0], ["As", "4c", 0.25, 0.25, 0.25]], "starting_structure": "a measured one from the Crystallography Open Database"}, "defect_in_r²SCAN": {"supercell_vectors_Å": [[-7.177, 0.0, 7.177], [0.0, 7.177, 7.177], [-7.177, 7.177, 0.0]], "the_16_nearest_atoms_from_the_guest_by_charge_Å": {"+1": [["As", -1.36, 1.37, -0.98], ["As", 1.36, -1.37, -0.98], ["As", 1.23, 1.24, 1.42], ["As", -1.24, -1.24, 1.42], ["B", 2.41, -0.01, -2.17], ["B", -2.41, 0.01, -2.17], ["B", -0.02, 2.42, -2.18], ["B", 0.02, -2.42, -2.18], ["B", 2.4, 2.4, 0.16], ["B", -2.4, -2.4, 0.16], ["B", -2.46, 2.46, 0.25], ["B", 2.46, -2.46, 0.25], ["B", 2.39, -0.01, 2.58], ["B", -2.39, 0.01, 2.58], ["B", -0.01, 2.39, 2.58], ["B", 0.01, -2.39, 2.58]], "0": [["As", -1.32, 1.33, -1.08], ["As", 1.32, -1.33, -1.08], ["As", 1.21, 1.21, 1.41], ["As", -1.21, -1.22, 1.41], ["B", 2.41, -0.02, -2.25], ["B", -2.41, 0.02, -2.25], ["B", -0.03, 2.42, -2.26], ["B", 0.03, -2.42, -2.26], ["B", 2.38, 2.38, 0.12], ["B", -2.38, -2.38, 0.12], ["B", -2.44, 2.44, 0.15], ["B", 2.43, -2.44, 0.15], ["B", 2.39, -0.01, 2.54], ["B", -2.39, 0.0, 2.54], ["B", 0.0, 2.39, 2.54], ["B", 0.0, -2.4, 2.54]], "-1, not settled": [["As", 1.31, -1.32, -1.1], ["As", -1.31, 1.32, -1.1], ["As", 1.22, 1.23, 1.36], ["As", -1.22, -1.23, 1.36], ["B", -2.41, 0.03, -2.26], ["B", 2.41, -0.03, -2.26], ["B", 0.03, -2.42, -2.26], ["B", -0.03, 2.42, -2.26], ["B", -2.4, -2.4, 0.13], ["B", 2.4, 2.4, 0.13], ["B", -2.43, 2.43, 0.13], ["B", 2.43, -2.43, 0.13], ["B", -2.39, -0.01, 2.52], ["B", 2.39, 0.01, 2.52], ["B", 0.01, 2.4, 2.52], ["B", -0.01, -2.4, 2.52]], "-2": [["As", 1.26, -1.28, -1.18], ["As", -1.27, 1.26, -1.18], ["As", 1.19, 1.2, 1.34], ["As", -1.2, -1.21, 1.34], ["B", 2.4, -0.04, -2.33], ["B", -0.04, 2.4, -2.33], ["B", 0.03, -2.42, -2.33], ["B", -2.42, 0.03, -2.33], ["B", 2.38, 2.38, 0.11], ["B", -2.39, -2.39, 0.11], ["B", 2.39, -2.41, 0.05], ["B", -2.41, 2.4, 0.05], ["B", 2.38, 0.01, 2.49], ["B", 0.01, 2.39, 2.49], ["B", -2.4, -0.03, 2.49], ["B", -0.02, -2.4, 2.49]]}}}, "notes": {"on all the methods": ["Charges from +1 to −3 were calculated, in a supercell of 54 atoms whose images lie 10.1 Å apart. There, at one mean-value k-point, away from Γ, VASP relaxed 39 defect structures with PBEsol, and then, with r²SCAN, the best at each charge that the defect held. A relaxation stops, often at its first step in the second functional, once it is predicted to gain under 4 meV more in the first or 8 meV in the second (16 after its first step), and that gain is counted. One that runs out of steps may have up to 50 meV left. The size correction (after Kumagai and Oba) uses a static permittivity of 9.4. Of the structures in PBEsol, 16 began from random distortions, at charges of +1, 0, −1 and −2. Where PBEsol left other forms near the best there, the lowest few were relaxed in r²SCAN too. That stage found no clearly lower state that is counted. After all that, one more structure was supplied, since other runs of ours suggested a lower state or a further stable charge. At 0 there was one from a separate search of ours for the same defect, in r²SCAN and HSE06, whose moves of the atoms were copied from a wider supercell. That one was relaxed in r²SCAN in the first supercell and, if it was sound there, in the larger one, which decides. At 0 it gave no clearly lower state that is counted in r²SCAN.", "Only the nearest neighbours are listed, so longer bonds may be left out.", "Every value leaves out spin–orbit coupling, which in r²SCAN narrows the host's gap by 0.07 eV (5%).", "The host was relaxed with its symmetry kept. On a coarser k-mesh that both codes took, VASP's gap with the supercell's PAW files differs from our DFT code's in HSE06 by +0.004 eV (+0.2%), and in DD-RSH-CAM by +0.047 eV (+2.6%). The conduction-band bottom is set by our DFT code's gap, so depths below it from VASP's cells would change by as much against VASP's own.", "DD-RSH-CAM's share of exact exchange comes from the electronic permittivity in r²SCAN, and wasn't made self-consistent. Fitted to the screening in the random-phase approximation on r²SCAN's bands, its inverse range is 1.37 Å⁻¹.", "The search can still miss a lower structure. In 91 settled defects of a random sample, twelve further random starting structures at each charge that they held lowered the least energy at some Fermi level by over 0.1 eV in 11, in r²SCAN's first supercell. The median of those falls was 0.4 eV (17% of the gap), and the largest 1.9 eV. Counting unstable charges too, 27 of 424 states fell by over 0.1 eV. This record's values include no such further random structures.", "To scale any error here, 0.1 eV is 5.5% of this crystal's gap in HSE06. The tests and other runs of ours that the methods' notes cite mostly used earlier builds of the programs."], "on r²SCAN": ["Aligned by the mean electrostatic potential, HSE06's valence-band top lies 0.30 eV below r²SCAN's, and its conduction-band bottom 0.15 eV above r²SCAN's, whose gap is 1.37 eV with the supercell's settings. Unless it is said below, a deep level stays put while those edges move, so its depth changes by that edge's shift.", "With r²SCAN, VASP also relaxed the states that are stable or nearly so in a larger supercell, of 128 atoms whose images lie 13.5 Å apart, and corrected them likewise. That changed their energies by +0.20 eV at +1, +0.24 eV at 0, +0.03 eV at −1 and −0.04 eV at −2. In that cell they and the perfect crystal were last relaxed with four k-points in place of one, which by itself changed their energies by up to 0.19 eV. The results include those changes, while the structures and the relaxation that follows a capture are the first cell's. Any other charge takes the change of the nearest one that was repeated. Counting from the valence-band top, the first cell alone gave (+1/0) at 0.30 eV; (0/−1) at 1.08 eV. A still larger cell might move (0/−1) and the formation energy by up to as much again, either way.", "At a charge of −1, with two unpaired electrons and 57% of the atoms' spin on one Ni, it has 4 As at 2.16 to 2.20 Å, where B had 4 As at 2.07 Å. At a charge of −2, with one unpaired electron and 59% of the atoms' spin on one Ni, it has 4 As at 2.15 Å, where B had 4 As at 2.07 Å. At a charge of 0, with one unpaired electron and 64% of the atoms' spin on one Ni, it has 4 As at 2.16 to 2.22 Å, where B had 4 As at 2.07 Å. At a charge of +1, it has 4 As at 2.16 to 2.26 Å, where B had 4 As at 2.07 Å.", "These energies put the crystal 23 meV per atom above its competing phases of other formulas, which is within the functional's error, so it is taken as level with them, which narrows the chemical potentials' range or fixes them.", "At a charge of 0 the defect can capture an electron from the conduction-band bottom, which frees 0.95 eV. The atoms then move, by 0.7 amu^½ Å in mass-weighted distance, and give 0.11 eV to phonons, so the emission peaks at 0.84 eV. By the forces that set off that motion, the phonons' mean energy is 69 meV, and so the Huang–Rhys factor is 1.6. That makes the band 0.21 eV wide at half its height in the cold, and 0.22 eV at 300 K. The two states' parabolas cross 1.6 eV up, which is the classical barrier to capture without light. Any error in HSE06's gap passes into these energies. Stiff modes rule the phonons' mean energy, so the Huang–Rhys factor is a lower bound. This isn't the light of a transition within Ni's own d or f shells, which wasn't calculated. In our tests of an earlier version of this method in GaN, emission peaks were 0.15 to 0.9 eV too low, or 4 to 26% of its gap.", "Where Ni has a partly filled d or f shell, its levels are less sure, since r²SCAN misplaces such a shell. The spin isn't settled, since in the first supercell, with no unpaired electrons the charge of −1 lies only about 0.02 eV higher than with two. That near the conduction-band bottom, and at so high a charge, (−1/−2) may not lie in the gap at all, given the error of the correction for the cell's size.", "With the Fermi level at the valence-band top, the formation energy is 8.12 eV at a charge of −3. By these runs that charge is never stable, and in a larger cell the defect may not keep it.", "The level (−1/−2) lies inside r²SCAN's own conduction band, and would leave the gap if it moved with that edge to HSE06's.", "The chemical potentials rest on energies at 0 K in r²SCAN, by our DFT code, of the elements, the host and any competing phases, each relaxed within its symmetry and searched for lower magnetic states in small cells. Those phases were picked from lists of known and predicted crystals by earlier calculations and learned potentials' estimates, so one may have been missed. Unmeasured cells that seem to be only the host with a little of the guest weren't counted."], "on HSE06": ["Our DFT code then relaxed the perfect cell and ten of the defect's structures in HSE06, on the same lattice. The perfect cell's atoms hardly moved. The valence-band top is the perfect cell's highest level, moved by HSE06's step from its k-point to the true top, and the gap of 1.8 eV is HSE06's by our DFT code.", "At each structure's end our DFT code searched for a lower electronic state, with the net spin free. The atoms were held in that search, so it can miss a state that is lower only once they have moved. At a charge of 0 that search, which begins afresh, ended 0.09 eV higher, so it says little of the state that counts.", "At a charge of +1 the defect was also relaxed from the structure and spin that it has in DD-RSH-CAM, which gave no clearly lower state that it holds tightly. Last, this hybrid relaxed the defect straight from each supplied structure. At 0 that gave the state that counts, whose gain on relaxing is from there.", "With r²SCAN, VASP also relaxed the states that are stable or nearly so in a larger supercell, of 128 atoms whose images lie 13.5 Å apart, and corrected them likewise. That changed their energies by +0.20 eV at +1, +0.24 eV at 0, +0.03 eV at −1 and −0.04 eV at −2. In that cell they and the perfect crystal were last relaxed with four k-points in place of one, which by itself changed their energies by up to 0.19 eV. HSE06 wasn't run in that cell, and its energies at those charges are given the same changes. A still larger cell might move a level by up to as much again, either way. Any other charge takes the change of the nearest one that was repeated. But the hybrid's state takes −0.18 eV at 0 instead, which is r²SCAN's change for another of its structures or spins.", "As the Fermi level rises through the gap, the defect's charge goes from 0 to −1, then −2. (0/−1) lies 0.79 eV above the valence-band top and 1.04 eV below the conduction-band bottom. (−1/−2) lies 1.75 eV above the valence-band top and 0.08 eV below the conduction-band bottom. No positive state was found to be stable in the gap (though the crossing (+1/0) lies only 0.04 eV inside the valence band).", "Counting from the valence-band top, the study from r²SCAN's energies, in the same gap, has (+1/0) at 0.34 eV; (0/−1) at 0.88 eV; (−1/−2) at 1.77 eV.", "At a charge of −1, with two unpaired electrons and 57% of the atoms' spin on one Ni, it has 4 As at 2.18 to 2.22 Å, where B had 4 As at 2.07 Å. At a charge of 0, with three unpaired electrons and 45% of the atoms' spin on one Ni, it has 4 As at 2.22 Å, where B had 4 As at 2.07 Å. At a charge of −2, with one unpaired electron and 71% of the atoms' spin on one Ni, it has 4 As at 2.18 Å, where B had 4 As at 2.07 Å.", "The defect's own relaxation in HSE06 gained 0.01 eV at +1, 0.04 eV at 0, 0.03 eV at −1, 0.03 eV at −2 and 0.01 eV at −3.", "At a charge of 0 the defect can capture an electron from the conduction-band bottom, which frees 1.04 eV. The atoms then move, by 2.8 amu^½ Å in mass-weighted distance, and give 0.26 eV to phonons, so the emission peaks at 0.78 eV. By the forces that set off that motion, the phonons' mean energy is 36 meV, and so the Huang–Rhys factor is 7.2. That makes the band 0.23 eV wide at half its height in the cold, and 0.29 eV at 300 K. The two states' parabolas cross 0.59 eV up, which is the classical barrier to capture without light. Any error in HSE06's gap passes into these energies. Stiff modes rule the phonons' mean energy, so the Huang–Rhys factor is a lower bound. This isn't the light of a transition within Ni's own d or f shells, which wasn't calculated. This hybrid's light, as it's calculated here, wasn't checked against measurement. This capture's relaxation rests on one k-point in the first supercell, and has no usable check on more. ", "Where Ni has a partly filled d or f shell, its levels are less sure, since its starting structures and spins come mostly from semilocal functionals, and a hybrid too can misplace such a shell. That near the conduction-band bottom, and at so high a charge, (−1/−2) may not lie in the gap at all, given the error of the correction for the cell's size."], "on DD-RSH-CAM": ["Our DFT code then relaxed the perfect cell and ten of the defect's structures in DD-RSH-CAM, on the same lattice. The perfect cell's atoms hardly moved. The valence-band top is the perfect cell's highest level, moved by DD-RSH-CAM's step from its k-point to the true top, and the gap of 1.8 eV is DD-RSH-CAM's by our DFT code. DD-RSH-CAM's share of exact exchange falls from 100% at short range to 11% at long range, which is the inverse of the crystal's electronic permittivity, and is half way between at 0.3 Å.", "At each structure's end our DFT code searched for a lower electronic state, with the net spin free. The atoms were held in that search, so it can miss a state that is lower only once they have moved. At a charge of −3 it found a state 0.36 eV lower, with a net moment of 2.0 μB, which isn't counted, since a carrier is in a band or a wide orbital there, which gains too much by exchange with itself in so small a cell.", "At a charge of +1 the defect was also relaxed from the structure and spin that it has in HSE06, which gave no clearly lower state that it holds tightly. Last, this hybrid relaxed the defect straight from each supplied structure. At 0 that gave the state that counts, whose gain on relaxing is from there.", "With r²SCAN, VASP also relaxed the states that are stable or nearly so in a larger supercell, of 128 atoms whose images lie 13.5 Å apart, and corrected them likewise. That changed their energies by +0.20 eV at +1, +0.24 eV at 0, +0.03 eV at −1 and −0.04 eV at −2. In that cell they and the perfect crystal were last relaxed with four k-points in place of one, which by itself changed their energies by up to 0.19 eV. DD-RSH-CAM wasn't run in that cell, and its energies at those charges are given the same changes. A still larger cell might move a level by up to as much again, either way. Any other charge takes the change of the nearest one that was repeated. But the hybrid's state takes −0.18 eV at 0 instead, which is r²SCAN's change for another of its structures or spins.", "As the Fermi level rises through the gap, the defect's charge goes from 0 to −1. (0/−1) lies 0.77 eV above the valence-band top and 1.02 eV below the conduction-band bottom. No positive state was found to be stable in the gap (though the crossing (+1/0) lies only 0.13 eV inside the valence band).", "Counting from the valence-band top, the study from r²SCAN's energies, in HSE06's gap of 1.8 eV, has (+1/0) at 0.34 eV; (0/−1) at 0.88 eV; (−1/−2) at 1.77 eV. That puts (+1/0) 1.49 eV, (0/−1) 0.95 eV and (−1/−2) 0.05 eV below HSE06's conduction-band bottom.", "At a charge of −1, with two unpaired electrons and 82% of the atoms' spin on one Ni, it has 4 As at 2.23 to 2.26 Å, where B had 4 As at 2.07 Å. At a charge of 0, with three unpaired electrons and 60% of the atoms' spin on one Ni, it has 4 As at 2.26 Å, where B had 4 As at 2.07 Å.", "The defect's own relaxation in DD-RSH-CAM gained 0.25 eV at +1, 0.20 eV at 0, 0.19 eV at −1, 0.11 eV at −2 and 0.01 eV at −3.", "At a charge of 0 the defect can capture an electron from the conduction-band bottom, which frees 1.02 eV. The atoms then move, by 0.8 amu^½ Å in mass-weighted distance, and give 0.09 eV to phonons, so the emission peaks at 0.93 eV. By the forces that set off that motion, the phonons' mean energy is 73 meV, and so the Huang–Rhys factor is 1.2. That makes the band 0.19 eV wide at half its height in the cold, and 0.20 eV at 300 K. The two states' parabolas cross 2.4 eV up, which is the classical barrier to capture without light. Any error in DD-RSH-CAM's gap passes into these energies. The two charges' structures weren't found in matching places and orientations, and copies that are alike in the crystal can differ in energy in this supercell at its one k-point. So the final state was relaxed again from its copy nearest the initial structure, and ended 0.23 eV higher. The forces lead towards that copy, so the relaxation and distance above are to it. Stiff modes rule the phonons' mean energy, so the Huang–Rhys factor is a lower bound. This isn't the light of a transition within Ni's own d or f shells, which wasn't calculated. This hybrid's light, as it's calculated here, wasn't checked against measurement. This capture's relaxation rests on one k-point in the first supercell, and has no usable check on more. ", "Where Ni has a partly filled d or f shell, its levels are less sure, since its starting structures and spins come mostly from semilocal functionals, and a hybrid too can misplace such a shell."]}, "run_times": ["HSE06 single point, with a search for lower states, in our DFT code (54 atoms): 106 s on 8 vCPUs (AMD EPYC).", "HSE06 relaxation, with a search for lower states, in our DFT code, 10 runs (54 atoms): 50 to 2,437 s each on 8 vCPUs (AMD EPYC, Intel Xeon).", "HSE06 band edges of the host in our DFT code (2 atoms): 7 s on 16 vCPUs (AMD EPYC).", "DD-RSH-CAM single point, with a search for lower states, in our DFT code (54 atoms): 122 s on 8 vCPUs (AMD EPYC).", "DD-RSH-CAM relaxation, with a search for lower states, in our DFT code, 10 runs (54 atoms): 62 to 1,906 s each on 8 vCPUs (AMD EPYC, Intel Xeon).", "DD-RSH-CAM band edges of the host in our DFT code (2 atoms): 8 s on 16 vCPUs (AMD EPYC).", "HSE06 relaxation, with a search for lower states, in our DFT code, 2 runs (54 atoms): 22 to 23 s each on one H100.", "HSE06 single point, with a search for lower states, in our DFT code (54 atoms): 15 s on one H100.", "DD-RSH-CAM relaxation, with a search for lower states, in our DFT code, 2 runs (54 atoms): 40 to 46 s each on one H100.", "DD-RSH-CAM single point, with a search for lower states, in our DFT code (54 atoms): 34 s on one H100.", "HSE06 single point of a reference in our DFT code, 2 runs (1 to 12 atoms): 17 to 94 s each on 8 vCPUs (AMD EPYC).", "r²SCAN single point, with a search for lower states, in our DFT code, 5 runs (54 atoms): 51 to 357 s each on 8 vCPUs (Intel Xeon).", "r²SCAN single point of a reference in our DFT code, 2 runs (1 to 12 atoms): 4 to 7 s each on 8 vCPUs (AMD EPYC).", "G₀W₀ of the host in our DFT code (2 atoms): 48 s on 16 vCPUs (Intel Xeon).", "G₀W₀ of a doped supercell in our DFT code (54 atoms): 72 s on 16 vCPUs (Intel Xeon)."]}